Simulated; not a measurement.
{"fragment": "HCO", "formula": "CHO", "face": "MnP-type RhSi(011)", "about": "Part of a network of reactions for the thermal atomic layer deposition of RhSi on itself. The slab was cut from the crystal at rev-vdW-DF2's lattice (a = 5.570, b = 3.107, c = 6.393 Å), and is 7.0 Å thick, with its lowest 50% of atoms held and Si outermost. In rev-vdW-DF2 it had the lowest surface energy of 38 endings of 9 low-index faces that aren't polar, each in its smallest cell, at chemical potentials midway between those of the film's equilibria with its two neighbouring solids. In rev-vdW-DF2's tests of this slab with Cl, CO and an adatom, a finer k-mesh than the energies' moved an energy of adsorption by up to 0.02 eV (1.2%), and more held layers by 0.05 eV (3.8%), where the percentages are of those energies' mean size. The film is taken to be this form of the crystal, though it may grow in another, or be amorphous.", "method": "Plane-wave PAW DFT. rev-vdW-DF2 made the structures and vibrations, from starts that learned potentials proposed, and r²SCAN+rVV10, optB88-vdW and RPBE are single points on those structures. optB88-vdW is close kin to rev-vdW-DF2, so their agreement shows little, and RPBE has no dispersion, so it binds large fragments too weakly. A star marks what is adsorbed. Each fragment is alone in its cell on a clean face, where a film that grows is crowded and rough. Energies are electronic, with no zero-point energy unless they say so. The slab is Rh48Si48, with its lowest 48 atoms held, in a cell of 1.58 nm² by 22.5 Å, with a dipole correction. Its k-mesh is 2×2 shifted for structures and 2×2 shifted for energies, which are extrapolated from a Gaussian smearing of 0.2 eV. Each energy had a search for lower electronic states. rev-vdW-DF2's also tested for a magnet, and the other methods have spin only where it found one. Free molecules and solids were relaxed in rev-vdW-DF2 too, in cells and meshes of their own, and each method has one cutoff for them and the slab. Atoms count as bonded within 1.22 times the sum of their covalent radii plus 0.1 Å, and hollows of different stacking aren't told apart. Wavenumbers are with the slab held still, so by the reduced mass the stretch of a bond to one of its atoms is too low, by up to about half where that atom is much the lighter.", "search": "The learned potential PET-MAD relaxed 40 starts, which were made by docking it at random sites. It then tried 16 changes to the lowest. Another learned potential relaxed 96 more starts. DFT relaxed 4 of the proposed structures.", "known_errors": ["Against 9 binding energies of H, O and small molecules on Ru, Rh and Ir, derived from measurements, the mean absolute error was 0.33 eV (29% of the mean size) in rev-vdW-DF2, 0.49 (43%) in r²SCAN+rVV10, 0.33 (29%) in optB88-vdW and 0.29 (25%) in RPBE. In rev-vdW-DF2, all of them were too strong. RPBE's error is mostly that of NH₃ and two alkanes, which it binds too weakly or not at all. In rev-vdW-DF2, 7 differences between them of over 0.2 eV (0.61 on average) were 25% off, and 100% had the right sign. So rev-vdW-DF2 missed our pass mark (0.2 eV and 25%, with differences under 50% off and 85% right in sign). Trends between faces are barely tested. No measured case had a halogen, a precursor or a large ligand, or was on Mo or a compound.", "A random 75 early fragments were searched again, about three times as hard and from another seed. In rev-vdW-DF2 that found a state over 0.1 eV lower (3% of a mean formation energy) in 6 of them, by at most 0.8 eV. The larger ones among them had had about 50 to 65 starts on PET-MAD, where later ones have 112."], "first_starts_that_became_something_else_on_PET-MAD": {"CO* + H*": 4}, "formation_energy_eV": {"reaction": "CH4(g) + H2O(g) → HCO* + 2.5 H2(g)", "rev-vdW-DF2": 1.4, "r²SCAN+rVV10": 1.56, "optB88-vdW": 1.36, "RPBE": 2.02, "range": "0.66 eV, 42% of their mean size (0.20 eV without RPBE)", "signs": "agree"}, "in_rev-vdW-DF2": {"bonded": "C to 1 Rh and 1 Si; O to 1 Si", "bonds_to_the_slab_Å": {"C1–Rh(s)": [1.96], "C1–Si(s)": [2.39], "O3–Si(s)": [1.83]}, "own_bonds_Å": {"C1–H2": 1.1, "C1–O3": 1.3}, "bader_charge_e": -0.62, "bader_charges_e": {"C1": 0.56, "H2": 0.08, "O3": -1.26}, "work_function_eV": {"clean": 4.84, "with_it": 4.77}, "d_band_centre_of_the_bonded_atoms_when_clean_eV": -2.06, "largest_move_of_a_slab_atom_Å": 0.18, "poses_and_their_eV_above_it_on_the_structures_mesh": [["C to 1 Rh and 1 Si; O to 1 Si", 0.0], ["C to 1 Rh and 1 Si; O to 1 Si", 0.05], ["C to 1 Rh and 1 Si; O to 1 Si", 0.16], ["C to 2 Rh and 1 Si; O to 1 Si", 0.37]], "structure_Å": "C1 0.00 0.00 1.22; H2 -0.20 0.80 1.96; O3 -0.05 -1.20 1.71; Rh(s) 0.55 0.21 -0.65; Si(s) 0.32 -2.12 0.16"}, "run_times": ["a search for a fragment's poses with the learned potential PET-MAD (99 atoms): 270 s on 16 vCPUs (AMD EPYC).", "relaxations with a learned potential, and not DFT (99 atoms): 20 s on one shared H100.", "rev-vdW-DF2 relaxation of a slab, 5 runs (96 to 99 atoms): 34 to 174 s each on 16 vCPUs (AMD EPYC).", "rev-vdW-DF2 single point on a slab, with a search for lower electronic states, 3 runs (96 to 99 atoms): 20 to 224 s each on 16 vCPUs (AMD EPYC).", "r²SCAN+rVV10 single point on a slab, with a search for lower electronic states, 2 runs (96 to 99 atoms): 98 to 163 s each on 16 vCPUs (AMD EPYC).", "optB88-vdW single point on a slab, with a search for lower electronic states, 2 runs (96 to 99 atoms): 34 s each on 16 vCPUs (AMD EPYC).", "RPBE single point on a slab, with a search for lower electronic states, 2 runs (96 to 99 atoms): 19 to 31 s each on 16 vCPUs (AMD EPYC).", "rev-vdW-DF2 force constants of an adsorbate by finite differences in the DFT code (99 atoms): 504 s on 16 vCPUs (AMD EPYC)."]}